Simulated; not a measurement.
{"formula": "Yb2C3", "space_group": "I-43d", "property": "electric field gradients and quadrupole couplings", "method": {"name": "r²SCAN", "program": "dft", "known_error": "In our tests on 74 crystals, 83 quadrupole couplings of various elements lay typically 10% from the measured ones, and within 25% four times in five, though small ones can be far off."}, "notes": ["The gradients are for atoms at rest. Vzz is the tensor's principal value of largest size.", "Spin–orbit coupling is left out, which can move the gradients at and beside Yb. In our tests it moved some heavy elements' by next to nothing, and Bi's in Bi₂Se₃ by over half.", "The remaining notes are on the crystal's structure and ground state.", "A real form can lie above another if it is made at high pressure or temperature. DFT can also misrank two forms, as r²SCAN puts rutile above anatase, and hcp Co above bcc.", "r²SCAN binds trivalent Yb too weakly, by about 0.6 eV for each Yb atom beyond its usual error, and divalent YbCl₂ by 0.4, in our tests against measurement. It also puts Yb's filled 4f levels too high, which narrows the gap of a compound of divalent Yb or closes it."], "caution": "The crystal's structure or ground state is in some doubt; see the notes after the results.", "values": {"sites": {"Yb": {"Vzz_1e21_V_per_m2": null}, "C": {"Vzz_1e21_V_per_m2": -4.8, "asymmetry": 0.22, "Vzz_axis": "along ⟨100⟩ (towards a neighbouring C)"}}}, "structure": {"cell": {"a": 8.154}, "sites": [["Yb", "16c", 0.0535, 0.0535, 0.0535], ["C", "24d", 0.2945, 0, 0.25]], "relaxed_in": "r²SCAN", "starting_structure": "a calculated one from the Materials Project"}, "ground_state": {"method": "r²SCAN", "program": "dft", "energy_above_hull_meV_per_atom": 25, "magnetic_order": "none"}, "notes_on_the_results": {"notes": ["In 10²¹ V/m², Vzz comes out as −15.3 (asymmetry 0.00) at Yb. That isn't given as a value, since the f shell may be partly filled, and this calculation can't be relied on for which of its orbitals are filled.", "By Löwdin's projections, C's p orbital along the axis of Vzz holds 1.19 electrons, and the two across it 0.96 each on average. These counts move charge from anions to cations, so they compare only between sites with like neighbours, and to about 0.03 electron. In our tests such counts followed large changes of a gradient, but not always those of about 10%.", "The remaining notes are on the crystal's structure and ground state.", "The crystal lies 25 meV per atom above another structure of this formula, one built by analogy in space group P2_1/c.", "Spin–orbit coupling takes the ground state's density of states at the Fermi level from 0.52 to 0.76 per eV per atom. So large a change may come from a sharp peak, and is then unreliable."]}, "run_times": {"this_property": ["r²SCAN single point with electric field gradients (20 atoms, 9×9×9 k-mesh): 23 s on 16 vCPUs (AMD EPYC).", "r²SCAN single point with electric field gradients (20 atoms, 7×7×7 k-mesh): 36 s on 4 vCPUs (AMD EPYC).", "r²SCAN single point (20 atoms, 7×7×7 k-mesh): 44 s on 4 vCPUs (AMD EPYC).", "Together these used 11 vCPU-minutes."]}}